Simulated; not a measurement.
{"series": "Ions by the loss of SH from V(SH)ₙ, in the gas", "what_changes": "the number of SH ligands, n", "about": "These values are gathered from the members' own records, and the series may have further members that aren't given here. A pair of members is compared in the methods that have both. The methods disagree on it if two put it in opposite orders, each by more than any stated margin, and it's otherwise too close to tell if one is within that margin. Signs are counted likewise. A percentage is null where the mean size is within the margin. Agreement between methods doesn't show that they're right.", "quantities": [{"quantity": "the threshold at 0 K of dissociative attachment, with the electron on what is lost, in eV", "methods_and_checks": ["A threshold is the least energy that an electron has to bring for the parts at rest, with no barrier or resonance calculated, and a negative one means that the step gives out energy. Single points in PySCF, in a triple-zeta basis with diffuse functions (quadruple zeta for CCSD(T)), on ωB97X-D3(BJ) structures, with a shared spin–orbit shift and, unless the value is vertical, zero-point energy. A member may never have been made. Each ion has the lowest form that any start reached. Other isomers weren't searched for, and may lie lower. Thresholds of attachment aren't checked against measurements."], "members": [{"member": "e⁻ + V(SH) → V + SH⁻", "note": "The methods disagree on the spin of V: the sextet is lower in PBE0-D3(BJ) and r²SCAN-D4, by up to 0.53 eV. The relaxed V is taken as the quartet in every method.", "ωB97M-V": 0.86, "PBE0-D3(BJ)": 1.43, "r²SCAN-D4": 1.61, "B2GP-PLYP-D3(BJ)": 0.8, "CCSD(T)": 0.8}, {"member": "e⁻ + V(SH)2 → V(SH) + SH⁻", "ωB97M-V": 1.16, "PBE0-D3(BJ)": 1.12, "r²SCAN-D4": 1.12, "B2GP-PLYP-D3(BJ)": 1.34, "CCSD(T)": 1.31}, {"member": "e⁻ + V(SH)3 → V(SH)2 + SH⁻", "ωB97M-V": 0.46, "PBE0-D3(BJ)": 0.71, "r²SCAN-D4": 0.96, "B2GP-PLYP-D3(BJ)": 0.7, "CCSD(T)": 0.72}, {"member": "e⁻ + V(SH)4 → V(SH)3 + SH⁻", "note": "ωB97M-V is 0.51 eV from CCSD(T) for this value, so the main value is unsure. CCSD(T) is unsure, since its triples move it by 0.79 eV for this value.", "ωB97M-V": 0.1, "PBE0-D3(BJ)": 0.37, "r²SCAN-D4": 0.67, "B2GP-PLYP-D3(BJ)": 0.89, "CCSD(T)": 0.6}], "agreement": {"margin": 0.05, "all methods": {"on_each_member's_sign": {"agree": 4, "disagree": 0}, "on_each_pair's_order": {"agree": 3, "disagree": 3}}, "PBE0-D3(BJ) against ωB97M-V": {"on_each_member's_sign": {"agree": 4, "disagree": 0}, "on_each_pair's_order": {"agree": 5, "disagree": 1}, "mean_difference": 0.263, "mean_absolute_difference_as_percent_of_the_mean_size": 43.8, "mean_absolute_difference_in_changes_between_members_as_percent_of_their_mean_size": 51.7}, "r²SCAN-D4 against ωB97M-V": {"on_each_member's_sign": {"agree": 4, "disagree": 0}, "on_each_pair's_order": {"agree": 5, "disagree": 1}, "mean_difference": 0.445, "mean_absolute_difference_as_percent_of_the_mean_size": 72.1, "mean_absolute_difference_in_changes_between_members_as_percent_of_their_mean_size": 68.2}, "B2GP-PLYP-D3(BJ) against ωB97M-V": {"on_each_member's_sign": {"agree": 4, "disagree": 0}, "on_each_pair's_order": {"agree": 4, "disagree": 2}, "mean_difference": 0.288, "mean_absolute_difference_as_percent_of_the_mean_size": 49.2, "mean_absolute_difference_in_changes_between_members_as_percent_of_their_mean_size": 72.9}, "CCSD(T) against ωB97M-V": {"on_each_member's_sign": {"agree": 4, "disagree": 0}, "on_each_pair's_order": {"agree": 6, "disagree": 0}, "mean_difference": 0.213, "mean_absolute_difference_as_percent_of_the_mean_size": 37.6, "mean_absolute_difference_in_changes_between_members_as_percent_of_their_mean_size": 50.0}}}, {"quantity": "the threshold at 0 K of dissociative ionisation, in eV", "methods_and_checks": ["A threshold is the least energy that an electron has to bring for the parts at rest, with no barrier or resonance calculated, and a negative one means that the step gives out energy. Single points in PySCF, in a triple-zeta basis with diffuse functions (quadruple zeta for CCSD(T)), on ωB97X-D3(BJ) structures, with a shared spin–orbit shift and, unless the value is vertical, zero-point energy. A member may never have been made. Each ion has the lowest form that any start reached. Other isomers weren't searched for, and may lie lower. The check that follows covers only the members that are marked as within it. On 16 measured thresholds of dissociative ionisation (of halomethanes, three hydrides and three carbonyls), ωB97M-V is off by a mean of 0.25 eV (2.1%), which passes the limit of 3% that was set beforehand, as do its trends."], "members": [{"member": "e⁻ + V(SH) → V⁺ + SH + 2 e⁻", "ωB97M-V": 9.75, "PBE0-D3(BJ)": 9.99, "r²SCAN-D4": 10.19, "B2GP-PLYP-D3(BJ)": 9.66, "CCSD(T)": 9.91}, {"member": "e⁻ + V(SH)2 → V(SH)⁺ + SH + 2 e⁻", "ωB97M-V": 10.43, "PBE0-D3(BJ)": 10.41, "r²SCAN-D4": 10.45, "B2GP-PLYP-D3(BJ)": 10.42, "CCSD(T)": 10.55}, {"member": "e⁻ + V(SH)3 → V(SH)2⁺ + SH + 2 e⁻", "note": "In the reference determinant of B2GP-PLYP-D3(BJ), V(SH)2⁺ is a mixture of spins (⟨S²⟩ is 2.29, against 2.00 for a pure triplet), which makes B2GP-PLYP-D3(BJ) less sure.", "ωB97M-V": 10.83, "PBE0-D3(BJ)": 10.86, "r²SCAN-D4": 10.92, "B2GP-PLYP-D3(BJ)": 10.94, "CCSD(T)": 10.97}, {"member": "e⁻ + V(SH)4 → V(SH)3⁺ + SH + 2 e⁻", "note": "In the reference determinant of CCSD(T), V(SH)3⁺ is a mixture of spins (⟨S²⟩ is 0.91, against 0.75 for a pure doublet), which makes CCSD(T) and B2GP-PLYP-D3(BJ) less sure.", "ωB97M-V": 10.8, "PBE0-D3(BJ)": 10.83, "r²SCAN-D4": 10.82, "B2GP-PLYP-D3(BJ)": 11.14, "CCSD(T)": 10.86}], "agreement": {"margin": 0.05, "all methods": {"on_each_member's_sign": {"agree": 4, "disagree": 0}, "on_each_pair's_order": {"agree": 5, "disagree": 1}}, "PBE0-D3(BJ) against ωB97M-V": {"on_each_member's_sign": {"agree": 4, "disagree": 0}, "on_each_pair's_order": {"agree": 5, "disagree": 0, "too_close_to_tell": 1}, "mean_difference": 0.07, "mean_absolute_difference_as_percent_of_the_mean_size": 0.8, "mean_absolute_difference_in_changes_between_members_as_percent_of_their_mean_size": 21.6}, "r²SCAN-D4 against ωB97M-V": {"on_each_member's_sign": {"agree": 4, "disagree": 0}, "on_each_pair's_order": {"agree": 5, "disagree": 0, "too_close_to_tell": 1}, "mean_difference": 0.142, "mean_absolute_difference_as_percent_of_the_mean_size": 1.4, "mean_absolute_difference_in_changes_between_members_as_percent_of_their_mean_size": 36.8}, "B2GP-PLYP-D3(BJ) against ωB97M-V": {"on_each_member's_sign": {"agree": 4, "disagree": 0}, "on_each_pair's_order": {"agree": 5, "disagree": 0, "too_close_to_tell": 1}, "mean_difference": 0.0875, "mean_absolute_difference_as_percent_of_the_mean_size": 1.3, "mean_absolute_difference_in_changes_between_members_as_percent_of_their_mean_size": 39.1}, "CCSD(T) against ωB97M-V": {"on_each_member's_sign": {"agree": 4, "disagree": 0}, "on_each_pair's_order": {"agree": 5, "disagree": 0, "too_close_to_tell": 1}, "mean_difference": 0.12, "mean_absolute_difference_as_percent_of_the_mean_size": 1.1, "mean_absolute_difference_in_changes_between_members_as_percent_of_their_mean_size": 8.9}}}, {"quantity": "the threshold at 0 K of dissociative attachment, with the electron on what remains, in eV", "methods_and_checks": ["A threshold is the least energy that an electron has to bring for the parts at rest, with no barrier or resonance calculated, and a negative one means that the step gives out energy. Single points in PySCF, in a triple-zeta basis with diffuse functions (quadruple zeta for CCSD(T)), on ωB97X-D3(BJ) structures, with a shared spin–orbit shift and, unless the value is vertical, zero-point energy. A member may never have been made. Each ion has the lowest form that any start reached. Other isomers weren't searched for, and may lie lower. Thresholds of attachment aren't checked against measurements."], "members": [{"member": "e⁻ + V(SH) → V⁻ + SH", "ωB97M-V": 2.68, "PBE0-D3(BJ)": 2.83, "r²SCAN-D4": 2.91, "B2GP-PLYP-D3(BJ)": 2.65, "CCSD(T)": 2.67}, {"member": "e⁻ + V(SH)2 → V(SH)⁻ + SH", "ωB97M-V": 2.4, "PBE0-D3(BJ)": 2.54, "r²SCAN-D4": 2.62, "B2GP-PLYP-D3(BJ)": 2.47, "CCSD(T)": 2.44}, {"member": "e⁻ + V(SH)3 → V(SH)2⁻ + SH", "ωB97M-V": 1.13, "PBE0-D3(BJ)": 1.19, "r²SCAN-D4": 1.49, "B2GP-PLYP-D3(BJ)": 1.26, "CCSD(T)": 1.39}, {"member": "e⁻ + V(SH)4 → V(SH)3⁻ + SH", "note": "ωB97M-V is 0.72 eV from CCSD(T) for this value, so the main value is unsure. CCSD(T) is unsure, since its triples move it by 1.33 eV for this value.", "ωB97M-V": -0.24, "PBE0-D3(BJ)": 0.17, "r²SCAN-D4": 0.74, "B2GP-PLYP-D3(BJ)": 0.71, "CCSD(T)": 0.48}], "agreement": {"margin": 0.05, "all methods": {"on_each_member's_sign": {"agree": 3, "disagree": 1}, "on_each_pair's_order": {"agree": 6, "disagree": 0}}, "PBE0-D3(BJ) against ωB97M-V": {"on_each_member's_sign": {"agree": 3, "disagree": 1}, "on_each_pair's_order": {"agree": 6, "disagree": 0}, "mean_difference": 0.19, "mean_absolute_difference_as_percent_of_the_mean_size": 11.8, "mean_absolute_difference_in_changes_between_members_as_percent_of_their_mean_size": 10.6}, "r²SCAN-D4 against ωB97M-V": {"on_each_member's_sign": {"agree": 3, "disagree": 1}, "on_each_pair's_order": {"agree": 6, "disagree": 0}, "mean_difference": 0.448, "mean_absolute_difference_as_percent_of_the_mean_size": 27.8, "mean_absolute_difference_in_changes_between_members_as_percent_of_their_mean_size": 24.0}, "B2GP-PLYP-D3(BJ) against ωB97M-V": {"on_each_member's_sign": {"agree": 3, "disagree": 1}, "on_each_pair's_order": {"agree": 6, "disagree": 0}, "mean_difference": 0.28, "mean_absolute_difference_as_percent_of_the_mean_size": 18.3, "mean_absolute_difference_in_changes_between_members_as_percent_of_their_mean_size": 29.9}, "CCSD(T) against ωB97M-V": {"on_each_member's_sign": {"agree": 3, "disagree": 1}, "on_each_pair's_order": {"agree": 6, "disagree": 0}, "mean_difference": 0.252, "mean_absolute_difference_as_percent_of_the_mean_size": 16.0, "mean_absolute_difference_in_changes_between_members_as_percent_of_their_mean_size": 24.0}}}]}